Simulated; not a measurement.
{"formula": "La2IrS", "space_group": "R-3m", "property": "plasma frequency and Fermi velocity", "method": {"name": "r²SCAN+rVV10", "program": "The DFT code and BoltzTraP2 26.3.1", "known_error": "In our tests on 28 metals, its plasma frequencies missed the measured ones by 13% in the median and were mostly too high, most of all in the magnets Fe and FeSn, at 1.7 and 2.6 times the measured."}, "notes": ["BoltzTraP2 interpolated the bands from 213 irreducible k-points. The sums over the Fermi surface are at 300 K, without spin–orbit coupling. The plasma frequency is Drude's, unscreened. All electrons are taken to have one mean free path λ, which isn't calculated. Correlations that make electrons heavier are left out."], "values": {"plasma_frequency_eV": 3.58, "rms_fermi_velocity_1e5_m_per_s": 4.62, "resistivity_times_mean_free_path_1e-16_ohm_m2": 19.0, "lowest_plasma_frequency_eV": 3.51, "highest_plasma_frequency_eV": 3.72, "resistivity_times_mean_free_path_along_best_axis_1e-16_ohm_m2": 16.0, "resistivity_times_mean_free_path_along_worst_axis_1e-16_ohm_m2": 21.0}, "structure": {"cell": {"a": 4.119, "c": 21.319}, "sites": [["La", "6c", 0, 0, 0.2552], ["Ir", "3a", 0, 0, 0], ["S", "3b", 0, 0, 0.5]], "relaxed_in": "r²SCAN+rVV10", "starting_structure": "a calculated one from the Alexandria database"}, "ground_state": {"method": "r²SCAN+rVV10", "program": "dft", "energy_above_hull_meV_per_atom": 60, "magnetic_order": "none"}, "notes_on_the_results": {"notes": ["The plasma frequency is 3.51 eV in the ab plane and 3.72 along c, with a root mean square of 3.58. On their own k-mesh, these sums have 0.60 states per eV and atom at the Fermi level.", "The resistivity times λ is 21.0 × 10⁻¹⁶ Ω m² in the ab plane and 16.0 along c, with a harmonic mean of 19.0."]}, "run_times": {"this_property": ["r²SCAN+rVV10 single point with band energies, 2 runs (4 atoms, 500 k-points): 12 s (bands at 98 k-points) and 13 s (bands at 213 k-points) on 4 vCPUs (AMD EPYC).", "r²SCAN+rVV10 single point with band energies (4 atoms, 500 k-points, bands at 320 k-points): 7 s on 16 vCPUs (AMD EPYC).", "BoltzTraP2, band interpolation and Boltzmann transport, 2 runs (4 atoms, 2 bands): 3 s (98 irreducible k-points) and 3 s (213 irreducible k-points) on 4 vCPUs (AMD EPYC).", "Together these used 3.9 vCPU-minutes."]}}